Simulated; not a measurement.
{"formula": "BeCdGe2P4", "space_group": "I-4", "property": "point defect", "of": {"defect": "interstitial H"}, "method": {"name": "r²SCAN supercell at one k-point, searched from several starting structures in PBEsol, corrected for its size, and set against HSE06's band edges", "program": "VASP 6.6.1, with our DFT code for the band edges and the permittivity, and pydefect 0.10.1 for the correction"}, "notes": ["Charges from +1 to −3 were calculated, in a supercell of 48 atoms whose images lie 10.1 Å apart. There, at one mean-value k-point, away from Γ, VASP relaxed 16 defect structures with PBEsol, and then, with r²SCAN, the best at each charge that the defect held. A relaxation stops, often at its first step in the second functional, once it is predicted to gain under 4 meV more in the first or 8 meV in the second, and that gain is counted. One that runs out of steps may have up to 50 meV left. The size correction (after Kumagai and Oba) uses a static permittivity of 12.0 to 12.4 by axis.", "H₂ is taken as no richer than at 1000 K and 1 bar, and all else is at 0 K.", "The remaining notes are on the crystal's structure and ground state.", "The gap in r²SCAN is typically 20 to 30% too narrow, by our tests."], "caution": "Some of these results are doubtful; see the notes after them.", "structure": {"cell": {"a": 5.444, "c": 10.735}, "sites": [["Be", "2a", 0, 0, 0], ["Cd", "2c", 0, 0.5, 0.25], ["Ge", "2b", 0, 0, 0.5], ["Ge", "2d", 0, 0.5, 0.75], ["P", "8g", 0.2247, 0.2538, 0.8854]], "relaxed_in": "r²SCAN", "starting_structure": "a calculated one from the Open Quantum Materials Database"}, "values": {"host_band_gap_eV": 1.72, "stable_charges": [1, -1], "transition_levels": [{"charges": "+1/-1", "above_valence_band_eV": 1.13, "below_conduction_band_eV": 0.59}], "formation_energy_with_fermi_level_at_valence_band_top_eV": {"+1": 0.81, "0": 2.31, "-1": 3.07, "-2": 5.34}, "formation_energy_with_fermi_level_in_mid_gap_eV": 1.67, "growth_for_these_energies": {"favours_the_defect": "most", "chemical_potentials_from_elements_at_0_K_eV": {"H": -0.71}, "in_equilibrium_with": ["H₂ gas at 1000 K and 1 bar"]}, "capture_of_a_carrier": {"charge_before": 0, "captures": "electron", "zero_phonon_line_eV": 0.96, "relaxation_energy_eV": 0.46, "mean_phonon_energy_meV": 74, "huang_rhys_factor": null, "classical_barrier_to_nonradiative_capture_eV": 0.14, "emission_peak_if_radiative_eV": 0.5, "emission_width_at_300_K_eV": 0.46}}, "ground_state": {"method": "r²SCAN", "program": "our DFT code", "energy_above_hull_meV_per_atom": 44, "magnetic_order": "none"}, "notes_on_the_results": {"notes": ["Aligned by the mean electrostatic potential, HSE06's valence-band top lies 0.28 eV below r²SCAN's, and its conduction-band bottom 0.18 eV above r²SCAN's, whose gap is 1.26 eV with the supercell's settings. Unless it is said below, a deep level stays put while those edges move, so its depth changes by that edge's shift.", "The level (+1/−1) takes more than one electron at once (negative U), and there the charge 0 lies 0.37 eV higher.", "At a charge of +1, it has 1 P at 1.41 Å. At a charge of −1, it has 1 P at 1.42 Å, and one P atom has moved 0.7 Å towards it.", "At a charge of 0 the defect can capture an electron from the conduction-band bottom, which frees 0.96 eV. The atoms then move, by 2.9 amu^½ Å in mass-weighted distance, and give 0.46 eV to phonons, so the emission peaks at 0.50 eV. Of that relaxation, 0.05 eV is the correction for the cell's size, mostly for the ions' polarisation beyond it. The motion and its forces are only those within the cell. By the forces that set off that motion, the phonons' mean energy is 74 meV, and so the Huang–Rhys factor is 6.1. That makes the band 0.43 eV wide at half its height in the cold, and 0.46 eV at 300 K. The two states' parabolas cross 0.14 eV up, which is the classical barrier to capture without light. Any error in HSE06's gap passes into these energies. This capture is at the level (0/−1), 0.76 eV above the valence-band top and 0.96 eV below the conduction-band bottom. That isn't among the levels above, since the state at a charge of 0 misses being stable by 0.37 eV where it comes nearest. In that state, with one unpaired electron and 37% of the atoms' spin on one Ge, it has 1 P at 1.43 Å. Stiff modes rule the phonons' mean energy, and far softer ones the atoms' motion, so that Huang–Rhys factor can't be trusted. In our tests in GaN, this method's emission peaks were 0.15 to 0.9 eV too low.", "H is bonded at −1 as it is at +1, so it isn't a hydride there, and the two electrons are on the host.", "With the Fermi level at the valence-band top, the formation energy is 7.93 eV at a charge of −3. By these runs that charge is never stable, and in a larger cell the defect may not keep it.", "At a charge of −2, where it isn't stable, the last carriers may be the band's own, which only so small a cell holds near the defect. Only its likeliest places were calculated, so a lower one may have been missed. Only the nearest neighbours are listed, so longer bonds may be left out."], "on_the_method": {"known_error": "This sort of defect wasn't checked systematically, but donors' levels deeper than 0.1 eV were 0.4 eV from measured ones on average, and anion vacancies' 0.6 eV; formation energies were 0.5 eV off for Schottky and Frenkel pairs, nearly all in halides, and a like calculation of neutral oxygen vacancies was 0.8 eV off."}}, "run_times": {"this_property": ["Our DFT code, r²SCAN single point (8 atoms, 75 k-points): 9 s on 4 vCPUs (Intel Xeon Platinum 8259CL).", "Our DFT code, HSE06 single point with band energies (8 atoms, 5×5×5 k-mesh, bands at 4 k-points): 77 s on 16 vCPUs (Intel Xeon).", "Our DFT code, r²SCAN single point with band energies (8 atoms, 128 k-points, bands at 4 k-points): 9 s on 4 vCPUs (Intel Xeon).", "Our DFT code, r²SCAN DFPT Γ-point phonons, permittivity and Born charges with their ground state (8 atoms, 5×5×5 k-mesh, further k-points of its own for the field's response): 23 s on 16 vCPUs (AMD EPYC).", "pydefect, finite-size charge corrections, 20 runs: 1 to 3 s each on 4 vCPUs (AMD EPYC), summing to 38 s.", "Its runs, timed or not, include those on the perfect crystal, and any on an element, but not those behind its hull of competing phases."]}}